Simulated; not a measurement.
{"formula": "LiGeBO4", "space_group": "I-4", "property": "point defect", "of": {"defect": "Mn on Li's site"}, "method": {"name": "r²SCAN supercell at one k-point, searched from several starting structures in PBEsol, corrected for its size, and set against HSE06's band edges", "program": "VASP 6.6.1, with our DFT code for the band edges and the permittivity, and pydefect 0.10.1 for the correction", "known_error": "Twenty-nine levels of Ti to Cu, nearly all in tetrahedral semiconductors, were 0.2 eV from measured ones on average, but both in gaps of over 3.5 eV were 0.8 too high; formation energies were 0.5 eV off for Schottky and Frenkel pairs, nearly all in halides, and a like calculation of neutral oxygen vacancies was 0.8 eV off."}, "notes": ["Charges from +4 to −4 were calculated, in a supercell of 91 atoms whose images lie 10.1 Å apart. There, at one mean-value k-point, away from Γ, VASP relaxed 54 defect structures with PBEsol, and then, with r²SCAN, the best at each charge that the defect held. A relaxation stops, often at its first step in the second functional, once it is predicted to gain under 4 meV more in the first or 8 meV in the second, and that gain is counted. One that runs out of steps may have up to 50 meV left. The size correction (after Kumagai and Oba) uses a static permittivity of 6.0 to 6.9 by axis.", "The remaining notes are on the crystal's structure and ground state.", "The gap in r²SCAN is typically 20 to 30% too narrow, by our tests."], "caution": "Some of these results are doubtful; see the notes after them.", "values": {"host_band_gap_eV": 6.79, "stable_charges": [2, 1, -1], "further_charges_may_be_stable": true, "transition_levels": [{"charges": "+2/+1", "above_valence_band_eV": 1.51, "below_conduction_band_eV": 5.28}, {"charges": "+1/-1", "above_valence_band_eV": 5.15, "below_conduction_band_eV": 1.63}], "formation_energy_with_fermi_level_at_valence_band_top_eV": {"+3": -4.72, "+2": -4.8, "+1": -3.29, "0": 2.41, "-1": 7.02}, "formation_energy_with_fermi_level_in_mid_gap_eV": 0.1, "growth_for_these_energies": {"favours_the_defect": "most", "chemical_potentials_from_elements_at_0_K_eV": {"Mn": -1.28, "Li": -2.47}, "in_equilibrium_with": ["elemental Ge", "solid GeO₂ from the Materials Project", "solid Mn₄B₆O₁₃ (structure by analogy)", "solid MnGeO₃ from the Materials Project"]}, "unpaired_electrons": {"+2": 4, "+1": 5, "-1": 5}, "capture_of_a_carrier": {"charge_before": 2, "captures": "electron", "zero_phonon_line_eV": 5.28, "relaxation_energy_eV": 1.42, "mean_phonon_energy_meV": 75, "huang_rhys_factor": null, "classical_barrier_to_nonradiative_capture_eV": null, "emission_peak_if_radiative_eV": 3.85, "emission_width_at_300_K_eV": 0.81}}, "structure": {"cell": {"a": 4.496, "c": 6.909}, "sites": [["Li", "2a", 0, 0, 0], ["Ge", "2b", 0, 0, 0.5], ["B", "2c", 0, 0.5, 0.25], ["O", "8g", 0.1706, 0.287, 0.3679]], "relaxed_in": "r²SCAN", "starting_structure": "a measured one from the Crystallography Open Database"}, "ground_state": {"method": "r²SCAN", "program": "our DFT code", "energy_above_hull_meV_per_atom": 0, "magnetic_order": "none"}, "notes_on_the_results": {"notes": ["Aligned by the mean electrostatic potential, HSE06's valence-band top lies 0.88 eV below r²SCAN's, and its conduction-band bottom 0.38 eV above r²SCAN's, whose gap is 5.52 eV with the supercell's settings. Unless it is said below, a deep level stays put while those edges move, so its depth changes by that edge's shift.", "The level (+1/−1) takes more than one electron at once (negative U), and there the charge 0 lies 0.55 eV higher.", "At a charge of +2, with four unpaired electrons and 96% of the atoms' spin on one Mn, it has 4 O at 1.88 to 2.01 Å, where Li had 4 O at 1.99 Å, and lies 0.4 Å off the site. At a charge of +1, with five unpaired electrons and 96% of the atoms' spin on one Mn, it has 4 O at 2.03 Å, where Li had 4 O at 1.99 Å. At a charge of −1, with five unpaired electrons and 94% of the atoms' spin on one Mn, it has 4 O at 1.99 to 2.26 Å, where Li had 4 O at 1.99 Å, and lies 0.4 Å off the site, and one O atom has moved 1.1 Å off its site. At a charge of −3, with five unpaired electrons and 93% of the atoms' spin on one Mn, it has 4 O at 2.00 to 2.27 Å, where Li had 4 O at 1.99 Å, and lies 0.4 Å off the site, and 2 O atoms have moved 1.1 Å off their sites.", "At a charge of +2 the defect can capture an electron from the conduction-band bottom, which frees 5.28 eV. The atoms then move, by 3.8 amu^½ Å in mass-weighted distance, and give 1.42 eV to phonons, so the emission peaks at 3.85 eV. Of that relaxation, 0.36 eV is the correction for the cell's size, mostly for the ions' polarisation beyond it. The motion and its forces are only those within the cell. By the forces that set off that motion, the phonons' mean energy is 75 meV. That makes the band 0.77 eV wide at half its height in the cold, and 0.81 eV at 300 K. The classical barrier to capture and the Huang–Rhys factor are too sensitive to the small forces that were left on the initial structure to be given. Any error in HSE06's gap passes into these energies. Stiff modes rule the phonons' mean energy, so a Huang–Rhys factor made from it would be a lower bound. This isn't the light of a transition within Mn's own d or f shells, which wasn't calculated. The electron is taken from its band's edge, though by this method it first traps itself in this crystal, by 0.52 eV, which would lower the zero-phonon line by as much. In our tests in GaN, this method's emission peaks were 0.15 to 0.9 eV too low.", "At a charge of +4 and −4 at least one starting structure didn't settle, or rearranged the whole cell, and is left out. Where Mn has a partly filled d or f shell, its levels are less sure, since r²SCAN misplaces such a shell.", "The last two electrons at a charge of −3 were also put into the perfect crystal, with their distortion, and relaxed as the defect was. Their level there is 6.07 eV above the valence-band top. The defect's own level can't be set directly against that, since its size correction puts the whole charge at the guest. With the guest and the pair corrected as two point charges instead, the defect binds each electron 0.07 eV less deeply than the perfect crystal does. The crystal may also hold a deeper pair of another kind, which wasn't sought.", "At a charge of −3 the last two electrons are bound hardly more deeply, if at all, than a pair that the perfect crystal holds by itself. So they may well be the host's, and that charge isn't counted. Whether a charge more negative than −1 is stable isn't known, since that turns on an energy that this method can't give.", "These numbers aren't settled, and are only for information. Counted from the valence-band top, the runs put the level (−1/−3) at 6.09 eV.", "With the Fermi level at the valence-band top, the formation energy is −2.32 eV at a charge of +4. By these runs that charge is never stable, and in a larger cell the defect may not keep it.", "O₂ is taken as no richer than at 1000 K and 1 bar, and all else is at 0 K. With the Fermi level less than 3.29 eV above the valence-band top its energy is below zero, so it would form until it had pushed the Fermi level back.", "The size correction reaches 3.0 eV, so the energy at a charge of +3 is less sure. Only the nearest neighbours are listed, so longer bonds may be left out. HSE06 often makes so wide a gap too narrow, by a few tenths of an eV or, in the widest, by over 2 eV, so levels may lie further from one edge or both than is given, and one just inside the true gap may be missed. The edges' error also passes into the formation energies of charged states, and of those with a shallow or localised carrier.", "At one or more charges, the potentials at the distant atoms, on which the correction for the supercell's size is aligned, disagree among themselves. So that correction is unusually uncertain there, and the values that it's likeliest to spoil aren't given."]}, "run_times": {"this_property": ["Our DFT code, r²SCAN single point (7 atoms, 5×5×5 k-mesh): 3 s on 4 vCPUs (AMD EPYC 9R45).", "Our DFT code, HSE06 single point with band energies (7 atoms, 75 k-points, bands at 3 k-points): 15 s on 16 vCPUs (AMD EPYC).", "Our DFT code, r²SCAN single point with band energies (7 atoms, 245 k-points, bands at 4 k-points): 6 s on 4 vCPUs (AMD EPYC).", "Our DFT code, r²SCAN DFPT Γ-point phonons, permittivity and Born charges with their ground state (7 atoms, 5×5×5 k-mesh, further k-points of its own for the field's response): 13 s on 4 vCPUs (AMD EPYC 9R45).", "pydefect, finite-size charge corrections, 61 runs: 2 to 3 s each on 4 vCPUs, summing to 2.1 min.", "Its runs, timed or not, include those on the perfect crystal, and any on an element, but not those behind its hull of competing phases."]}}